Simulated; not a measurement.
{"formula": "LaY3Ti4O12", "space_group": "Pm", "property": "band gap and magnetic moments under pressure", "method": {"name": "r²SCAN+U (U = 1.4 eV on Ti), from cells of slightly less and more volume with the shape and atoms relaxed, at 0 K", "program": "dft", "known_error": "In our tests of r²SCAN on nine mostly stiff crystals without moments, the gap's dE/d ln V was on average 1.0 eV from the measured one and its dE/dP 7 meV per GPa, though a soft crystal's error per GPa can be many times that, and those tests say nothing of a magnet's slopes."}, "notes": ["The remaining notes are on the crystal's structure and ground state.", "r²SCAN+U can choose the wrong magnetic order, or give one to a crystal that really has none.", "A U can give moments to a compound with one d electron that really has none, as it does the metal SrVO₃, and VO₂, whose ions really pair."], "structure": {"cell": {"a": 5.4, "b": 7.679, "c": 5.739, "beta": 90.07}, "sites": [["La", "1a", 0.0008, 0, 0.0023], ["Y", "1a", 0.4608, 0, 0.4928], ["Y", "1b", 0.5015, 0.5, 0.6359], ["Y", "1b", 0.9574, 0.5, 0.1442], ["Ti", "2c", 0.4797, 0.2554, 0.0654], ["Ti", "2c", 0.984, 0.2526, 0.5677], ["O", "1a", 0.5758, 0, 0.1068], ["O", "1a", 0.8625, 0, 0.5871], ["O", "1b", 0.103, 0.5, 0.5274], ["O", "1b", 0.3534, 0.5, 0.0197], ["O", "2c", 0.1822, 0.2031, 0.2673], ["O", "2c", 0.2984, 0.1979, 0.7487], ["O", "2c", 0.6796, 0.311, 0.3721], ["O", "2c", 0.7877, 0.3105, 0.8758]], "relaxed_in": "r²SCAN+U (U = 1.4 eV on Ti)", "starting_structure": "a calculated one from the Materials Project"}, "values": {"gap_slope_with_pressure_meV_per_GPa": -13.6, "gap_slope_with_log_volume_eV": 2.5, "least_direct_gap_slope_with_log_volume_eV": 1.97, "log_moment_slope_with_log_volume": 0.09, "hydrostatic_bulk_modulus_GPa": 184}, "ground_state": {"method": "r²SCAN+U", "program": "dft", "energy_above_hull_meV_per_atom": 10, "band_gap_eV": 1.12, "magnetic_order": "ferromagnetic"}, "notes_on_the_results": {"notes": ["With 2% less and more volume (steps of 0.02 in ln V), and the shape and atoms relaxed, in the same magnetic order, the pressure changes by +3.86 and −3.50 GPa, which is a bulk modulus of 184 GPa. Each 1% of volume changes a by 0.35%, b by 0.41% and c by 0.23%, and the angles too.", "The r²SCAN+U gap changes by −48 meV when squeezed and by +52 meV when stretched, so dE/d ln V is 2.50 eV and dE/dP is −13.6 meV per GPa.", "The least direct gap changes by −36 meV when squeezed and by +42 meV when stretched, so its dE/d ln V is 1.97 eV and its dE/dP is −10.7 meV per GPa.", "The integral of the spin density's size, which is 0.21 μB per atom, changes by −0.16% when squeezed and by +0.18% when stretched, so d ln m/d ln V is 0.09. The net moment doesn't change."]}, "run_times": {"this_property": ["r²SCAN+U relaxation in a fixed cell, 9 runs (20 atoms, 168 k-points, spin-polarised): from 55 s (3 steps) to 2.2 min (5 steps) on 16 vCPUs (AMD EPYC), summing to 14 min.", "r²SCAN+U single point with band energies, 3 runs (20 atoms, 168 k-points, spin-polarised): from 45 s (bands at 70 k-points) to 58 s (bands at 58 k-points) on 16 vCPUs (AMD EPYC), summing to 2.5 min.", "Together these used 4.3 vCPU-hours."]}}